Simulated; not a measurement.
{"kind": "a ferroelectric domain wall's energy and its barrier to moving", "material": "LiI", "phase": "wurtzite (P6₃mc), whose non-polar parent has flat hexagonal layers. That phase is assumed, and needn't be the stable one, nor switch in practice", "condition": "on its own relaxed lattice", "wall": "180° wall on (31-40), an IDB* with a kink every 3½ cells, whose step moves those kinks", "method": "Plane-wave PAW DFT at 0 K, with no applied field and no zero-point energy, in our DFT code, whose builds are named with the runs below. The main method is r²SCAN+rVV10, on whose forces the structures were relaxed. The periodic cell has 140 sites and two walls, and is 38 Å long. Its first two vectors are the single domain's, and its third was free. The two domains were joined at a plane and relaxed, from 3 starts. The learned potential PET-MAD then relaxed 15 shaken or shifted copies of one wall, and DFT tried 2 of the other forms that it found. The step is a climbing elastic band of 7 images, on which one wall moves by 1.08 Å to its next like place, everywhere at once. PET-MAD relaxed 4 starting paths, and DFT 1 of them, with steps that the potential proposed. All that was done again in r²SCAN and PBEsol, each from its own relaxed crystal. The values in LDA and HSE06 are single points on the main method's structures, stretched to each one's own lattice, which tend to agree better than separate relaxations would. Our DFT code's energies are on a 3×2×1 k-mesh through Γ, where the relaxations had it shifted, at a cutoff of 390 eV (300 in HSE06). Its search for lower electronic states was on for each of those points, which were closed shells, without spin. A real wall moves far more easily, by small nuclei and with the help of heat.", "numerical_checks": "In a few early wurtzites and PbTiO₃, VASP's wall energies and barriers on the same structures lay within 3% of these. In 19 walls a search three times as wide changed no energy by over 0.1%, and lowered no barrier by over 3.4 mJ/m² (7%). In short cells of 17 wurtzites and PbTiO₃ the RPA's wall energies lay 3 to 14% over r²SCAN's, and its barriers within 9%. In AgI, CuI and CuBr its energies were 25 to 290% higher, and its barriers up to 41%. In nine fluorites its energies lay within 3%, but for the Pbca wall's, which were about 10 mJ/m² (35 to 71%) lower, and its barriers were up to 54% higher. In longer cells GaN's values moved by under 1%, and the energy and barrier of PbTiO₃'s 90° wall by 1.5 and 11%.", "series": ["Domain walls in LiI, on its own relaxed lattice, changing the wall", "The 180° wall on (31-40), an IDB* with a kink every 3½ cells, whose step moves those kinks, in bulk LiI that is strained across its polar axis, changing the biaxial strain", "The 180° wall on (31-40), an IDB* with a kink every 3½ cells, whose step moves those kinks, in crystals of the wurtzite family on their own lattices, changing the crystal"], "lab_check": "No measured barrier or binding energy was found, nor any directly measured wall energy, so those are unchecked. The main method met five of six marks on walls' structure and gap, which were set beforehand. At GaN's (10-10) wall one domain's Ga layers lie 7.5 pm along c from the other's N layers, against a measured 8 ± 1 (7% less), and the wall expands by 4.7 pm, against 0 ± 4, which is the miss (1.7% of the planes' spacing; Labat et al., doi:10.1021/acsnano.5b03857). That plane is lower than (11-20), as is seen. The gap there is unchanged within 0.4%, where luminescence suggests a fall of 0.55% (arXiv:1607.04036). That met its mark only barely, so small changes of a gap shouldn't be trusted. In GaN with 31% Sc, the steps between facing columns are 2% larger for the metals, and 15% smaller for N, than those imaged in a film that its authors modelled at that share (arXiv:2312.08645).", "wall_energy_mJ_per_m2": {"r²SCAN+rVV10": 31.2, "r²SCAN": 25.8, "PBEsol": 25.6, "LDA": 32.8, "HSE06": 23.7}, "barrier_to_one_step_mJ_per_m2": {"r²SCAN+rVV10": 15.6, "r²SCAN": 14.1, "PBEsol": 14.6, "LDA": 17.1, "HSE06": 13.4}, "agreement": "The methods agree on the sign of the wall's energy, and span 28% of the largest value. The methods agree on the sign of the barrier, and span 22% of the largest value.", "frame": "The wall lies in the xy plane, with the domain A above it and B below, and a step moves it upwards, so that B grows. From the non-polar parent, A's cations are shifted against its anions towards +x, and B's towards −x, and at a 90° wall both towards +z as well. A row is a line of atoms along x.", "in_r²SCAN+rVV10": {"single_domain": {"lattice_Å": {"a": 4.503, "c": 7.313}, "change_of_polarisation_as_the_wall_passes_by_Berry_phases_µC_per_cm2": 44.7}, "expansion_across_the_wall_pm": 7, "offset_of_A's_cation_lattice_from_B's_along_x_and_y_pm": [151, -1], "rows_across_the_wall": {"columns": "element, height above the wall (Å), shift along x (Å) from the middle of its three anions in the basal plane and the two along c", "rows": ["Li -8.8 -0.901", "Li -8.5 -0.900", "Li -7.8 -0.900", "Li -7.4 -0.899", "Li -6.7 -0.904", "Li -6.3 -0.898", "Li -5.6 -0.906", "Li -5.2 -0.901", "Li -4.5 -0.905", "Li -4.1 -0.891", "Li -3.4 -0.893", "Li -3.1 -0.882", "Li -2.3 -0.850", "Li -2.0 -0.883", "Li -1.3 -0.851", "Li -0.9 -0.834", "Li -0.2 -0.839", "Li 0.2 0.839", "Li 0.9 0.834", "Li 1.3 0.851", "Li 2.0 0.883", "Li 2.3 0.850", "Li 3.1 0.882", "Li 3.4 0.893", "Li 4.1 0.891", "Li 4.5 0.905", "Li 5.2 0.901", "Li 5.6 0.906", "Li 6.3 0.898", "Li 6.7 0.904", "Li 7.4 0.899", "Li 7.8 0.900", "Li 8.5 0.900", "Li 8.8 0.901"]}, "bonds_and_charges": {"about": "An ion's neighbours are the counter-ions within 1.27 times the mean of its three shortest bonds.", "in_a_domain": {"Li": {"ions_by_number_of_neighbours": {"4": 2}, "shortest_mean_longest_bond_Å": [2.748, 2.752, 2.756], "least_and_most_Bader_charge": [0.89, 0.89]}, "I": {"least_and_most_Bader_charge": [-0.89, -0.89]}}, "within_2.9_Å_of_the_wall": {"Li": {"ions_by_number_of_neighbours": {"4": 10}, "shortest_mean_longest_bond_Å": [2.732, 2.753, 2.778], "least_and_most_Bader_charge": [0.89, 0.89]}, "I": {"least_and_most_Bader_charge": [-0.89, -0.89]}}, "the_same_at_the_top_of_the_step": {"Li": {"ions_by_number_of_neighbours": {"3": 1, "4": 10}, "shortest_mean_longest_bond_Å": [2.696, 2.748, 2.811], "least_and_most_Bader_charge": [0.89, 0.9]}, "I": {"least_and_most_Bader_charge": [-0.9, -0.89]}}}, "step": {"wall's_area_in_the_cell_Å2": 118.7, "images'_energies_meV": [0, 53, 116, 77, 40, 77, 115, 52, 0], "share_of_the_step's_dipole_by_formal_charges": [0.0, 0.1, 0.28, 0.41, 0.5, 0.59, 0.72, 0.9, 1.0], "furthest_move": "Li, by 1.50 Å", "order": "The cell's 2 moving rows go one after another.", "field_that_would_tilt_every_image_below_the_start_to_first_order_MV_per_cm": 15.0}}, "in_r²SCAN": {"lattice_Å": {"a": 4.545, "c": 7.374}, "change_of_polarisation_as_the_wall_passes_by_Berry_phases_µC_per_cm2": 43.9}, "in_PBEsol": {"lattice_Å": {"a": 4.495, "c": 7.26}, "change_of_polarisation_as_the_wall_passes_by_Berry_phases_µC_per_cm2": 44.6}, "band_edges": {"about": "On the k-mesh, with the potentials lined up in the middles of the domains.", "r²SCAN+rVV10": {"gap_of_a_single_domain_eV": 5.036, "gap_of_the_cell_with_walls_eV": 5.006, "shifts_of_its_valence_and_conduction_edges_eV": [0.03, 0.0]}, "HSE06": {"gap_of_a_single_domain_eV": 5.411, "gap_of_the_cell_with_walls_eV": 5.383, "shifts_of_its_valence_and_conduction_edges_eV": [0.03, 0.0]}}, "structure_in_r²SCAN+rVV10": {"about": "The atoms within 5.5 Å of the plane where the domains were joined, in Å.", "cell": [[7.313, 0.0, 0.0], [0.0, 16.235, 0.0], [0.0, 9.348, 37.987]], "atoms": ["Li -0.762 8.005 -5.259", "I 3.795 7.984 -5.264", "Li 2.890 10.479 -4.547", "I 0.135 10.497 -4.512", "Li -0.752 3.637 -4.169", "I 3.805 3.620 -4.205", "Li 2.903 6.102 -3.461", "I 0.147 6.133 -3.459", "Li -0.752 -0.741 -3.062", "I 3.803 -0.766 -3.120", "Li 2.883 1.726 -2.458", "I 0.111 1.763 -2.357", "Li -0.752 11.127 -1.974", "I 3.803 11.091 -2.026", "Li 2.883 13.582 -1.363", "I 0.113 13.625 -1.251", "Li -0.762 6.799 -0.960", "I 3.774 6.710 -0.930", "Li 2.891 9.207 -0.255", "I 0.117 9.261 -0.163", "Li 0.747 2.390 0.256", "I 3.521 2.335 0.164", "Li 4.400 4.798 0.960", "I -0.136 4.886 0.930", "Li 0.755 14.250 1.365", "I 3.525 14.207 1.254", "Li 4.390 0.470 1.975", "I -0.165 0.506 2.028", "Li 0.755 9.872 2.459", "I 3.526 9.834 2.358", "Li 4.390 12.338 3.065", "I -0.165 12.363 3.122", "Li 0.735 5.494 3.462", "I 3.490 5.464 3.459", "Li 4.390 7.959 4.169", "I -0.167 7.977 4.205", "Li 0.748 1.116 4.549", "I 3.503 1.099 4.514", "Li 4.400 3.591 5.259", "I -0.157 3.612 5.264"]}, "run_times": ["r²SCAN+rVV10 relaxation of the unit cell in our DFT code, with starts or steps proposed by the learned potential PET-MAD, and its Berry phases (4 atoms): 27 s on 8 vCPUs (AMD EPYC).", "r²SCAN+rVV10 relaxations and elastic bands of a clean wall in our DFT code, with starts or steps proposed by the learned potential PET-MAD (140 atoms): 1,599 s on 16 vCPUs (AMD EPYC).", "r²SCAN+rVV10 single points in our DFT code, with a search for lower electronic states (140 atoms): 417 s on 16 vCPUs (Intel Xeon).", "LDA relaxation of the unit cell in our DFT code, with starts or steps proposed by the learned potential PET-MAD, and its Berry phases (4 atoms): 56 s on 8 vCPUs (Intel Xeon).", "LDA single points in our DFT code, with a search for lower electronic states (140 atoms): 284 s on 16 vCPUs (Intel Xeon).", "HSE06 relaxation of the unit cell in our DFT code, with starts or steps proposed by the learned potential PET-MAD (4 atoms): 31 s on 8 vCPUs (AMD EPYC).", "HSE06 single points in our DFT code, with a search for lower electronic states (140 atoms): 54 s on one H100.", "r²SCAN relaxation of the unit cell in our DFT code, with starts or steps proposed by the learned potential PET-MAD, and its Berry phases (4 atoms): 21 s on 8 vCPUs (AMD EPYC).", "r²SCAN relaxations and elastic bands of a clean wall in our DFT code, with starts or steps proposed by the learned potential PET-MAD (140 atoms): 1,415 s on 16 vCPUs (AMD EPYC).", "r²SCAN single points in our DFT code, with a search for lower electronic states (140 atoms): 365 s on 16 vCPUs (Intel Xeon).", "PBEsol relaxation of the unit cell in our DFT code, with starts or steps proposed by the learned potential PET-MAD, and its Berry phases (4 atoms): 49 s on 8 vCPUs (Intel Xeon).", "PBEsol relaxations and elastic bands of a clean wall in our DFT code, with starts or steps proposed by the learned potential PET-MAD (140 atoms): 985 s on 16 vCPUs (AMD EPYC).", "PBEsol single points in our DFT code, with a search for lower electronic states (140 atoms): 290 s on 16 vCPUs (Intel Xeon)."]}